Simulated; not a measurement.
{"formula": "Ba2InNbO6", "space_group": "Fm-3m", "property": "point defect", "of": {"defect": "Sn on In's site"}, "method": {"name": "r²SCAN supercell at one k-point, searched from several starting structures in PBEsol, corrected for its size, and set against HSE06's band edges", "program": "VASP 6.6.1, with our DFT code for the band edges and the permittivity, and pydefect 0.10.1 for the correction", "known_error": "Twenty donors' levels were 0.15 eV from measured ones on average, but the seven deeper than 0.1 eV were 0.4 off and the worst 1.4; formation energies were 0.5 eV off for Schottky and Frenkel pairs, nearly all in halides, and a like calculation of neutral oxygen vacancies was 0.8 eV off."}, "notes": ["Charges from +1 to −1 were calculated, in a supercell of 60 atoms whose images lie 10.2 Å apart. There, at one mean-value k-point, away from Γ, VASP relaxed ten defect structures with PBEsol, and then, with r²SCAN, the best at each charge that the defect held. A relaxation stops, often at its first step in the second functional, once it is predicted to gain under 4 meV more in the first or 8 meV in the second, and that gain is counted. One that runs out of steps may have up to 50 meV left. The size correction (after Kumagai and Oba) uses a static permittivity of 29.", "Only the nearest neighbours are listed, so longer bonds may be left out. In such a compound of Nb, HSE06's gap may be too wide as well as too narrow, and the levels' depths err with it. The edges' error also passes into the formation energies of charged states, and of those with a shallow or localised carrier.", "The remaining notes are on the crystal's structure and ground state.", "In a wide-gap oxide of Ti, V, Nb, Ta, Mo or W, the gap in r²SCAN is typically 0 to 15% below the measured edge of absorption, by our tests."], "caution": "Some of these results are doubtful; see the notes after them.", "structure": {"cell": {"a": 8.307}, "sites": [["Ba", "8c", 0.25, 0.25, 0.25], ["In", "4a", 0, 0, 0], ["Nb", "4b", 0.5, 0.5, 0.5], ["O", "24e", 0.2603, 0, 0]], "relaxed_in": "r²SCAN", "starting_structure": "a calculated one from the Materials Project"}, "values": {"host_band_gap_eV": 5.12, "stable_charges": [1, 0, -1], "transition_levels": [{"charges": "+1/0", "above_valence_band_eV": null, "below_conduction_band_eV": null}, {"charges": "0/-1", "above_valence_band_eV": null, "below_conduction_band_eV": null}], "formation_energy_with_fermi_level_at_valence_band_top_eV": {"+1": -3.46, "0": null, "-1": 5.75}, "formation_energy_with_fermi_level_in_mid_gap_eV": -0.9, "growth_for_these_energies": {"favours_the_defect": "most", "chemical_potentials_from_elements_at_0_K_eV": {"Sn": 0.0, "In": -0.55}, "in_equilibrium_with": ["elemental Sn", "solid Ba₅Nb₄O₁₅ from the Materials Project", "solid BaSnO₃ from the Materials Project"]}, "unpaired_electrons": {"+1": 0, "0": 1, "-1": 0}}, "ground_state": {"method": "r²SCAN", "program": "our DFT code", "energy_above_hull_meV_per_atom": 0, "magnetic_order": "none"}, "notes_on_the_results": {"notes": ["Aligned by the mean electrostatic potential, HSE06's valence-band top lies 0.76 eV below r²SCAN's, and its conduction-band bottom 0.37 eV above r²SCAN's, whose gap is 4.00 eV with the supercell's settings. Unless it is said below, a deep level stays put while those edges move, so its depth changes by that edge's shift.", "The charges' crossing (+1/−1) lies 4.61 eV above the valence-band top.", "At a charge of +1, it has 6 O at 2.08 Å, where In had 6 O at 2.16 Å. At a charge of −1, it has 6 O at 2.21 to 2.37 Å, where In had 6 O at 2.16 Å. At a charge of 0 the defect has the localised electron. 77% of its orbital is on one Nb. The Nb's 6 bonds to O, of 1.98 to 2.08 Å, lengthen by between 0.01 and 0.08 Å.", "The following capture's numbers are only for information, and aren't settled, since the energy of one of its two charges isn't. At a charge of 0 the defect can capture a hole from the valence-band top, which frees 4.43 eV. The atoms then move, by 1.9 amu^½ Å in mass-weighted distance, and give 0.81 eV to phonons, so the emission peaks at 3.62 eV. Of that relaxation, 0.31 eV is the correction for the cell's size, mostly for the ions' polarisation beyond it. The motion and its forces are only those within the cell. By the forces that set off that motion, the phonons' mean energy is 81 meV, and so the Huang–Rhys factor is 10.0. That makes the band 0.60 eV wide at half its height in the cold, and 0.63 eV at 300 K. The two states' parabolas cross 4.0 eV up, which is the classical barrier to capture without light. Any error in HSE06's gap passes into these energies.", "An electron traps itself beside it by 0.69 eV, and in the perfect crystal by 0.55 eV, so the defect hardly binds it, and the energy and levels at a charge of 0 aren't counted.", "These numbers aren't settled, and are only for information. With the Fermi level at the valence-band top, the formation energy came out at 0.96 eV at a charge of 0. A localised carrier's energy is from an orbital of the distorted cell without it, and moves with its band edge from r²SCAN to HSE06. Counted from the valence-band top, the runs put the level (+1/0) at 4.43 eV and the level (0/−1) at 4.79 eV.", "O₂ is taken as no richer than at 1000 K and 1 bar, and all else is at 0 K. With the Fermi level less than 3.46 eV above the valence-band top its energy is below zero, so it would form until it had pushed the Fermi level back."]}, "run_times": {"this_property": ["Our DFT code, r²SCAN single point (10 atoms, 4×4×4 k-mesh): 7 s on 4 vCPUs (AMD EPYC).", "Our DFT code, HSE06 single point (10 atoms, 4×4×4 k-mesh): 28 s on 16 vCPUs (AMD EPYC).", "Our DFT code, r²SCAN single point with band energies (10 atoms, 5×5×5 k-mesh, bands at 4 k-points): 13 s on 4 vCPUs (AMD EPYC).", "Our DFT code, r²SCAN DFPT Γ-point phonons, permittivity and Born charges with their ground state (10 atoms, 4×4×4 k-mesh, further k-points of its own for the field's response): 39 s on 4 vCPUs (AMD EPYC).", "pydefect, finite-size charge corrections, 14 runs: 2 s each on 4 vCPUs (AMD EPYC), summing to 28 s.", "Its runs, timed or not, include those on the perfect crystal, and any on an element, but not those behind its hull of competing phases."]}}